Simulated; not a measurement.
{"formula": "Ti4TaPt5", "space_group": "P4/mmm", "property": "electric field gradients and quadrupole couplings", "method": {"name": "r²SCAN", "program": "dft", "known_error": "These runs use the DFT code's usual PAW data, as the ground state did."}, "notes": ["The gradients are for atoms at rest. Vzz is the tensor's principal value of largest size. A coupling is the size of eQVzz/h, for the isotope's tabulated quadrupole moment Q (Stone, IAEA, INDC(NDS)-0833, 2021). A site's number counts its element's sites in the structure's order.", "Spin–orbit coupling is left out, which can move the gradients at and beside Ta and Pt. In our tests it moved some heavy elements' by next to nothing, and Bi's in Bi₂Se₃ by over half.", "The gradients are those of the magnetic state, whose order, uneven filling of the orbitals or slight distortion can give a site a gradient or an asymmetry that the structure's symmetry forbids. Where it makes a site's atoms differ, the largest is given. An NQR line leaves out the hyperfine field of that order, which would split it.", "The remaining notes are on the crystal's structure and ground state.", "r²SCAN can give a metal moments that are too large, or that the real one lacks, and can choose the wrong order."], "caution": "Some of these results are doubtful; see the notes after them.", "values": {"sites": {"Ti1": {"Vzz_1e21_V_per_m2": 0.5, "asymmetry": 0.0, "isotope": "49Ti", "quadrupole_coupling_size_MHz": 2.96, "highest_NQR_line_MHz": 0.634}, "Ti2": {"Vzz_1e21_V_per_m2": 0.53, "asymmetry": 0.0, "isotope": "49Ti", "quadrupole_coupling_size_MHz": 3.16, "highest_NQR_line_MHz": 0.677}, "Ta": {"Vzz_1e21_V_per_m2": 5.55, "asymmetry": 0.0, "isotope": "181Ta", "quadrupole_coupling_size_MHz": 426, "highest_NQR_line_MHz": 91.2}, "Pt1": {"Vzz_1e21_V_per_m2": -5.7, "asymmetry": 0.0, "Vzz_axis": "along c"}, "Pt2": {"Vzz_1e21_V_per_m2": -14.0, "asymmetry": 0.0, "Vzz_axis": "along c"}, "Pt3": {"Vzz_1e21_V_per_m2": -6.19, "asymmetry": 0.0, "Vzz_axis": "along c"}}}, "structure": {"cell": {"a": 2.811, "c": 19.633}, "sites": [["Ti", "2g", 0, 0, 0.2033], ["Ti", "2g", 0, 0, 0.4011], ["Ta", "1a", 0, 0, 0], ["Pt", "1d", 0.5, 0.5, 0.5], ["Pt", "2h", 0.5, 0.5, 0.1035], ["Pt", "2h", 0.5, 0.5, 0.3025]], "relaxed_in": "r²SCAN", "starting_structure": "a calculated one from the Alexandria database"}, "ground_state": {"method": "r²SCAN", "program": "dft", "energy_above_hull_meV_per_atom": 14, "magnetic_order": "antiferromagnetic", "kind_of_order_is_decided_in_this_method": false}, "notes_on_the_results": {"notes": ["By Löwdin's projections in the DFT code, Pt1's d orbitals hold 8.91 electrons, and dxy + dx²−y² − (dxz + dyz)/2 − dz² is −0.01, with z along the axis of Vzz; Pt2's d orbitals hold 8.86 electrons, and dxy + dx²−y² − (dxz + dyz)/2 − dz² is +0.01, with z along the axis of Vzz; Pt3's d orbitals hold 8.90 electrons, and dxy + dx²−y² − (dxz + dyz)/2 − dz² is −0.01, with z along the axis of Vzz. These counts move charge from anions to cations, so they compare only between sites with like neighbours, and to about 0.03 electron. A positive imbalance makes Vzz more positive, but uneven p orbitals, which aren't counted, often outweigh it.", "The gradient at Pt1, Pt2 and Pt3 is what is left of large parts that cancel.", "At Ti1, Ti2 and Ta, a coarser mesh of k-points may change the gradient by up to a quarter, or by 0.04 × 10²¹ V/m² where it is small.", "We haven't compared a gradient at Pt1, Pt2 and Pt3 with measurement, so the known error doesn't cover it.", "The remaining notes are on the crystal's structure and ground state.", "The magnetic order is undecided, since the lowest states are too close to rank with confidence."]}, "run_times": {"this_property": ["r²SCAN single point with electric field gradients (20 atoms, 648 k-points, spin-polarised): 2.5 min on 16 vCPUs (Intel Xeon).", "r²SCAN single point with electric field gradients on a coarser k-mesh as a check (20 atoms, 324 k-points, spin-polarised): 8.7 min on 4 vCPUs (Intel Xeon).", "r²SCAN single point (20 atoms, 512 k-points, spin-polarised): 83 s on 16 vCPUs (AMD EPYC).", "Together these used 97 vCPU-minutes."]}}